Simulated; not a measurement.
{"formula": "CuInGeSe4", "space_group": "I-4", "property": "point defect", "of": {"defect": "Cu vacancy"}, "method": {"name": "r²SCAN+rVV10 supercell at one k-point, searched from several starting structures in PBEsol, corrected for its size, and set against HSE06's band edges", "program": "VASP 6.6.1, with our DFT code for the band edges and the permittivity, and pydefect 0.10.1 for the correction", "known_error": "This sort of defect wasn't checked systematically, but donors' levels deeper than 0.1 eV were 0.4 eV from measured ones on average, and anion vacancies' 0.6 eV; formation energies were 0.5 eV off for Schottky and Frenkel pairs, nearly all in halides, and a like calculation of neutral oxygen vacancies was 0.8 eV off."}, "notes": ["Charges from +1 to −1 were calculated, in a supercell of 56 atoms whose images lie 11.5 Å apart. There, at one mean-value k-point, away from Γ, VASP relaxed six defect structures with PBEsol, and then, with r²SCAN+rVV10, the best at each charge that the defect held. A relaxation stops, often at its first step in the second functional, once it is predicted to gain under 4 meV more in the first or 8 meV in the second, and that gain is counted. One that runs out of steps may have up to 50 meV left. The size correction (after Kumagai and Oba) uses a static permittivity of 10.7 to 11.8 by axis.", "The remaining notes are on the crystal's structure and ground state.", "r²SCAN+rVV10 puts Cu's and Ag's filled d levels too high, so such a compound's gap is typically 0.6 to 1.1 eV too narrow, and can close."], "caution": "Some of these results are doubtful; see the notes after them.", "structure": {"cell": {"a": 5.744, "c": 10.655}, "sites": [["Cu", "2a", 0, 0, 0], ["In", "2b", 0, 0, 0.5], ["Ge", "2c", 0, 0.5, 0.25], ["Se", "8g", 0.2372, 0.232, 0.137]], "relaxed_in": "r²SCAN+rVV10", "starting_structure": "a calculated one from the Materials Project"}, "values": {"host_band_gap_eV": 1.74, "stable_charges": [0, -1], "transition_levels": [{"charges": "0/-1", "above_valence_band_eV": 0.07, "below_conduction_band_eV": 1.67, "kind": "shallow acceptor"}], "formation_energy_with_fermi_level_at_valence_band_top_eV": {"0": 0.82, "-1": 0.89}, "formation_energy_with_fermi_level_in_mid_gap_eV": 0.02, "growth_for_these_energies": {"favours_the_defect": "most", "chemical_potentials_from_elements_at_0_K_eV": {"Cu": -0.53}, "in_equilibrium_with": ["elemental Se", "solid InGeSe₃ from OQMD"]}, "opposite_growth": {"chemical_potentials_from_elements_at_0_K_eV": {"Cu": -0.38}, "in_equilibrium_with": ["solid Cu₃GeSe₄ from OQMD", "solid CuIn₅Se₈ (structure by analogy)", "solid InGeSe₃ from OQMD"], "adds_to_formation_energy_eV": 0.15}}, "ground_state": {"method": "r²SCAN+rVV10", "program": "our DFT code", "energy_above_hull_meV_per_atom": 0, "magnetic_order": "none"}, "notes_on_the_results": {"notes": ["Aligned by the mean electrostatic potential, HSE06's valence-band top lies 0.46 eV below r²SCAN+rVV10's, and its conduction-band bottom 0.23 eV above r²SCAN+rVV10's, whose gap is 1.05 eV with the supercell's settings. Unless it is said below, a deep level stays put while those edges move, so its depth changes by that edge's shift.", "The level (0/−1) is shallow: no deeper state of its hole was found by a search that began in PBEsol, and a hydrogen-like model with a calculated band mass of 0.63 free-electron masses binds it by roughly 0.071 eV.", "At a charge of −1, its 4 nearest Se (at first 2.40 Å away) move about 0.15 Å inwards.", "With the Fermi level less than 0.85 eV below the conduction-band bottom its energy is below zero, so it would form until it had pushed the Fermi level back.", "Another form of this crystal is 2 meV per atom lower, so this one may be unstable to a distortion that this supercell can't hold."]}, "run_times": {"this_property": ["Our DFT code, r²SCAN single point, 2 runs (7 atoms): 8 s (4×4×4 k-mesh) and 12 s (245 k-points) on 4 vCPUs (AMD EPYC).", "Our DFT code, r²SCAN single point with band energies, 3 runs (7 atoms): from 7 s (4×4×4 k-mesh, bands at 3 k-points) to 14 s (4×4×4 k-mesh, bands at 62 k-points) on 4 vCPUs (AMD EPYC), summing to 28 s.", "Our DFT code, HSE06 single point with band energies (7 atoms, 5×5×5 k-mesh, bands at 2 k-points): 84 s on 16 vCPUs (AMD EPYC).", "Our DFT code, r²SCAN DFPT Γ-point phonons, permittivity and Born charges with their ground state (7 atoms, 128 k-points, 9×9×9 k-mesh for the density and further k-points of its own for the field's response): 6.8 min on 4 vCPUs (Intel Xeon 6975P-C).", "pydefect, finite-size charge corrections, 5 runs: 2 to 3 s each on 4 vCPUs, summing to 13 s.", "Its runs, timed or not, include those on the perfect crystal, and any on an element, but not those behind its hull of competing phases."]}}